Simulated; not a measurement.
{"formula": "ZnAlPSe", "space_group": "R3m", "property": "point defect", "of": {"defect": "Al vacancy"}, "method": {"name": "r²SCAN supercell at one k-point, searched from several starting structures in PBEsol, corrected for its size, and set against HSE06's band edges", "program": "VASP 6.6.1, with our DFT code for the band edges and the permittivity, and pydefect 0.10.1 for the correction", "known_error": "This sort of defect wasn't checked systematically, but donors' levels deeper than 0.1 eV were 0.4 eV from measured ones on average, and anion vacancies' 0.6 eV, and localised holes were up to 0.8 eV too deep; formation energies were 0.5 eV off for Schottky and Frenkel pairs, nearly all in halides, and a like calculation of neutral oxygen vacancies was 0.8 eV off."}, "notes": ["Charges from +3 to −3 were calculated, in a supercell of 48 atoms whose images lie 10.4 Å apart. There, at one mean-value k-point, away from Γ, VASP relaxed 43 defect structures with PBEsol, and then, with r²SCAN, the best at each charge that the defect held. A relaxation stops, often at its first step in the second functional, once it is predicted to gain under 4 meV more in the first or 8 meV in the second, and that gain is counted. One that runs out of steps may have up to 50 meV left. The size correction (after Kumagai and Oba) uses a static permittivity of 9.4 to 9.6 by axis.", "At a charge of −1 or above, the vacancy's holes can bond the anions around it in many ways. So further starting structures brought those anions together, or moved one towards the empty site. The most promising new structures, if any, were also relaxed in r²SCAN, and count where it finds them clearly lower. A still lower one isn't ruled out.", "The remaining notes are on the crystal's structure and ground state.", "The gap in r²SCAN is typically 20 to 30% too narrow, by our tests."], "caution": "Some of these results are doubtful; see the notes after them.", "structure": {"cell": {"a": 3.924, "c": 19.337}, "sites": [["Zn", "3a", 0, 0, 0], ["Al", "3a", 0, 0, 0.4908], ["P", "3a", 0, 0, 0.1207], ["Se", "3a", 0, 0, 0.617]], "relaxed_in": "r²SCAN", "starting_structure": "a calculated one, made by putting other elements into a structure from the Materials Project or the Crystallography Open Database and relaxing it with the learned potential PET-OMat"}, "values": {"host_band_gap_eV": 2.91, "stable_charges": [3, 2, -1, -2, -3], "further_charges_may_be_stable": true, "transition_levels": [{"charges": "+3/+2", "above_valence_band_eV": 0.48, "below_conduction_band_eV": 2.43}, {"charges": "+2/-1", "above_valence_band_eV": 0.94, "below_conduction_band_eV": 1.97}, {"charges": "-1/-2", "above_valence_band_eV": null, "below_conduction_band_eV": null}, {"charges": "-2/-3", "above_valence_band_eV": 2.0, "below_conduction_band_eV": 0.91, "kind": "hole localised at the defect"}], "formation_energy_with_fermi_level_at_valence_band_top_eV": {"+3": 1.61, "+2": 2.09, "+1": 3.04, "0": 4.49, "-1": 4.91, "-2": 6.29, "-3": 8.29}, "formation_energy_with_fermi_level_in_mid_gap_eV": 3.37, "growth_for_these_energies": {"favours_the_defect": "most", "chemical_potentials_from_elements_at_0_K_eV": {"Al": -1.46}, "in_equilibrium_with": ["the phases into which the crystal would decompose, in its place", "solid AlP from the Materials Project", "solid ZnSe from the Materials Project", "solid ZnP₂ from the Materials Project", "solid ZnAl₂Se₄ from the Materials Project"]}, "opposite_growth": {"chemical_potentials_from_elements_at_0_K_eV": {"Al": -0.07}, "in_equilibrium_with": ["the phases into which the crystal would decompose, in its place", "elemental Zn", "solid ZnSe from the Materials Project", "solid ZnAl₂Se₄ from the Materials Project"], "adds_to_formation_energy_eV": 1.39}, "unpaired_electrons": {"+3": 0, "+2": 1, "-1": 2, "-2": 1, "-3": 0}, "capture_of_a_carrier": {"charge_before": 2, "captures": "electron", "zero_phonon_line_eV": 1.96, "relaxation_energy_eV": 0.48, "mean_phonon_energy_meV": 26, "huang_rhys_factor": null, "classical_barrier_to_nonradiative_capture_eV": 1.15, "emission_peak_if_radiative_eV": 1.49, "emission_width_at_300_K_eV": 0.39}}, "ground_state": {"method": "r²SCAN", "program": "our DFT code", "energy_above_hull_meV_per_atom": 9, "magnetic_order": "none"}, "notes_on_the_results": {"notes": ["Aligned by the mean electrostatic potential, HSE06's valence-band top lies 0.33 eV below r²SCAN's, and its conduction-band bottom 0.10 eV above r²SCAN's, whose gap is 2.49 eV with the supercell's settings. Unless it is said below, a deep level stays put while those edges move, so its depth changes by that edge's shift.", "The level (+2/−1) takes more than one electron at once (negative U), and there the charge +1 lies 0.01 eV higher and 0 lies 0.52 eV higher. The level (−1/−2) isn't settled, since if the localised hole comes out too deep, it comes out too near the valence band. The crossing (−1/−3) doesn't depend on that, and lies 1.69 eV above the valence-band top. At the level (−2/−3) the hole is localised on a single P (one with 2 Al and 1 Zn neighbours). Its energy is taken from the orbital that it empties, in the distorted cell with that orbital filled, since r²SCAN would spread it out, and moves with the valence-band top from r²SCAN to HSE06.", "At a charge of −3, its 3 nearest P (at first 2.37 Å away) move about 0.1 Å inwards, and its nearest Se (at first 2.44 Å away) moves about 0.1 Å inwards. At a charge of −1, with two unpaired electrons and 67% of the atoms' spin on two P, its 3 nearest P (at first 2.37 Å away) move by up to 0.2 Å outwards and 0.2 Å inwards, and its nearest Se (at first 2.44 Å away) moves about 0.2 Å inwards. At a charge of +2, with one unpaired electron and 86% of the atoms' spin on three P and one Se, one Se atom nearby moves 2.5 Å, into the empty site, and then has 3 P at 2.43 to 2.53 Å. At a charge of +3, one Se atom nearby moves 2.4 Å, into the empty site, and then has 3 P at 2.40 Å. At a charge of −2 the defect has the localised hole. 62% of its orbital is on one P. The P's bond to Zn, of 2.27 Å, lengthens by 0.04 Å, and its 2 bonds to Al, of 2.30 Å, lengthen by 0.05 Å. The P moves 0.32 Å relative to those neighbours.", "At a charge of +1 it or the atoms near it can rearrange, but the best such structure that was found misses being stable by 0.01 eV where it comes nearest: one Se atom nearby moves 2.1 Å, into the empty site, and then has 2 P at 2.32 Å.", "These energies put the crystal 9 meV per atom above its competing phases of other formulas, which is within the functional's error, so it is taken as level with them, which narrows the chemical potentials' range or fixes them.", "At a charge of +2 the defect can capture an electron from the conduction-band bottom, which frees 1.96 eV. The atoms then move, by 10.3 amu^½ Å in mass-weighted distance, and give 0.48 eV to phonons, so the emission peaks at 1.49 eV. Of that relaxation, 0.09 eV is the correction for the cell's size, mostly for the ions' polarisation beyond it. The motion and its forces are only those within the cell. By the forces that set off that motion, the phonons' mean energy is 26 meV, and so the Huang–Rhys factor is 18. That makes the band 0.26 eV wide at half its height in the cold, and 0.39 eV at 300 K. The two states' parabolas cross 1.2 eV up, which is the classical barrier to capture without light. Any error in HSE06's gap passes into these energies. This capture is at the level (+2/+1), 0.95 eV above the valence-band top and 1.96 eV below the conduction-band bottom. That isn't among the levels above, since the state at a charge of +1 misses being stable by 0.01 eV where it comes nearest. In that state, one Se atom nearby moves 2.1 Å, into the empty site, and then has 2 P at 2.32 Å. Stiff modes rule the phonons' mean energy, and far softer ones the atoms' motion, so that Huang–Rhys factor can't be trusted. In our tests in GaN, this method's emission peaks were 0.15 to 0.9 eV too low.", "These numbers aren't settled, and are only for information. Counted from the valence-band top, the runs put the level (−1/−2) at 1.38 eV.", "With the Fermi level less than 0.15 eV below the conduction-band bottom its energy is below zero, so it would form until it had pushed the Fermi level back.", "The size correction reaches 2.4 eV, so the energy at a charge of −3 is less sure. Each charge's spin was chosen at a k-point that splits degenerate levels, and in PBEsol unless another came close there, so a higher one may be the true one. At a charge of +2 and +3 it has in effect become Se on Al's site beside a vacancy of Se. No barrier to that change was calculated, so a plain vacancy may persist, with other levels. Only the nearest neighbours are listed, so longer bonds may be left out. HSE06 often makes so wide a gap too narrow, by a few tenths of an eV or, in the widest, by over 2 eV, so levels may lie further from one edge or both than is given, and one just inside the true gap may be missed. The edges' error also passes into the formation energies of charged states, and of those with a shallow or localised carrier."]}, "run_times": {"this_property": ["Our DFT code, r²SCAN single point (4 atoms, 108 k-points): 4 s on 4 vCPUs (Intel Xeon 6975P-C).", "Our DFT code, HSE06 single point (4 atoms, 108 k-points): 13 s on 16 vCPUs (AMD EPYC).", "Our DFT code, r²SCAN single point with band energies (4 atoms, 256 k-points, bands at 4 k-points): 7 s on 4 vCPUs (AMD EPYC).", "Our DFT code, r²SCAN DFPT Γ-point phonons, permittivity and Born charges with their ground state (4 atoms, 196 k-points, further k-points of its own for the field's response): 34 s on 4 vCPUs (AMD EPYC).", "pydefect, finite-size charge corrections, 56 runs: 2 to 6 s each on 4 vCPUs (AMD EPYC), summing to 2.5 min.", "Its runs, timed or not, include those on the perfect crystal, and any on an element, but not those behind its hull of competing phases."]}}